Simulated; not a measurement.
{"formula": "CuSiF6", "space_group": "P-1", "property": "dielectric response", "method": {"name": "r²SCAN finite displacements for the vibrations and the Born charges, by forces and Berry phases, and HSE06 perturbation theory for the electronic permittivity, at 0 K, in its magnetic order", "program": "dft", "known_error": "In our tests of this method on magnetic insulators in which HSE06 gave a value, most of them with a U, the electronic permittivity was typically 5% from the measured one (12 crystals, whose mean errors reached 10%), and the static one typically 7% (15, many measured at room temperature, whose mean errors reached 21%)."}, "notes": ["Perturbation theory here doesn't take r²SCAN with spin, so the electronic permittivity is HSE06's, on the same structure.", "The indices and the reflectance, at normal incidence, hold well below the gap and above the vibrations, and the polarisability is by Clausius and Mossotti's relation. A single permittivity is a mean over directions, and the single index and the reflectance follow from the mean electronic permittivity. The principal indices are listed lowest first, and the birefringence is their spread.", "Tensors have x along a and y in the plane of a and b, and a Born tensor is that of the atom at its site's listed position, with a row for each direction of the field. An element's sites are numbered in the structure's order.", "The listed frequencies are harmonic, at Γ and transverse, with each degenerate set given once. Stability away from Γ wasn't calculated.", "The remaining notes are on the crystal's structure and ground state.", "r²SCAN can choose the wrong magnetic order, or give one to a crystal that really has none."], "caution": "Some of these results are doubtful; see the notes after them.", "values": {"static_permittivity": 5.29, "electronic_permittivity": 2.12, "ionic_permittivity": 3.18, "refractive_index": 1.45, "principal_refractive_indices": [1.426, 1.465, 1.472], "birefringence": 0.047, "reflectance_below_the_gap": 0.034, "electronic_polarisability_Å3_per_formula_unit": 5.65, "static_permittivity_tensor": [[5.11, -0.58, 0.36], [-0.58, 5.06, -0.06], [0.36, -0.06, 5.7]], "electronic_permittivity_tensor": [[2.14, 0.02, -0.02], [0.02, 2.07, 0.05], [-0.02, 0.05, 2.14]], "born_charges_e": [{"site": "Cu", "mean": 2.22, "tensor": [[2.28, 0.16, -0.06], [-0.03, 2.08, 0.16], [-0.05, 0.17, 2.3]]}, {"site": "Si", "mean": 3.86, "tensor": [[3.99, -0.59, 0.01], [0.41, 3.59, 0.26], [0.15, 0.27, 4.01]]}, {"site": "F1", "mean": -1.02, "tensor": [[-1.22, -0.16, -0.52], [-0.3, -0.75, -0.27], [-0.55, -0.21, -1.08]]}, {"site": "F2", "mean": -1.02, "tensor": [[-1.12, 0.38, 0.47], [0.23, -0.87, -0.31], [0.44, -0.36, -1.06]]}, {"site": "F3", "mean": -1.01, "tensor": [[-0.8, -0.01, 0.08], [-0.13, -1.21, 0.36], [0.07, 0.35, -1.01]]}], "infrared_active_frequencies_cm-1": [158, 215, 236, 255, 297, 343, 455, 509, 520, 641, 645, 801], "permittivity_that_each_adds": [0.89, 0.38, 0.33, 0.05, 0.2, 0.19, 0.07, 0.07, 0.1, 0.38, 0.34, 0.18], "other_optical_frequencies_cm-1": [122, 141, 212, 373, 389, 404, 417, 507, 707], "highest_polar_longitudinal_frequency_cm-1": 910}, "structure": {"cell": {"a": 4.728, "b": 4.881, "c": 5.023, "alpha": 63.03, "beta": 89.78, "gamma": 61.38}, "sites": [["Cu", "1a", 0, 0, 0], ["Si", "1f", 0.5, 0, 0.5], ["F", "2i", 0.1499, 0.1227, 0.262], ["F", "2i", 0.2635, 0.1268, 0.7298], ["F", "2i", 0.4191, 0.4184, 0.2871]], "relaxed_in": "r²SCAN", "starting_structure": "a calculated one from the Alexandria database"}, "ground_state": {"method": "r²SCAN", "program": "dft", "energy_above_hull_meV_per_atom": 2, "magnetic_order": "ferromagnetic", "kind_of_order_is_decided_in_this_method": false}, "notes_on_the_results": {"notes": ["Of the 3.18 that the ions add to the mean permittivity, 0.89 comes from the vibration at 158 cm⁻¹ (kinetic energy 67% Cu and 29% F), 0.38 from that at 215 cm⁻¹ (67% F and 33% Cu) and 0.38 from that at 641 cm⁻¹ (59% F and 41% Si). The polar vibrations' mean frequency, weighted by what each adds and taken over inverse squares, is 235 cm⁻¹.", "The lowest optical vibration's kinetic energy is 100% F, and the highest one's 57% Si and 43% F.", "Where the gap without exact exchange is narrow or closed, as it is here, HSE06's electronic permittivity can be far off.", "The structure's symmetry forbids piezoelectricity.", "For comparison, the crystal was relaxed again and calculated wholly in PBEsol, with a U of 7 eV on Cu. Its volume there is 2.0% larger. Its gap on the k-mesh is then 3.08 eV. That gives a mean electronic permittivity of 2.30 and a static one of 5.71, with the lowest vibration at 112 cm⁻¹. That relaxation, and any run in PBEsol with phonons or Berry phases, count in this record's times, but not in its values.", "The remaining notes are on the crystal's structure and ground state.", "The crystal's relaxation began in space group R-3 with 8 atoms in the primitive cell, and didn't keep that symmetry.", "The magnetic order is undecided, since the lowest states are too close to rank with confidence.", "The gap depends on the order: in r²SCAN and on the same k-points, another state, with opposed spins and no net moment, has a gap that is 0.09 eV wider.", "Without a U, the gap in r²SCAN of a compound with moments on an open d shell can be several times too narrow."]}, "run_times": {"this_property": ["r²SCAN finite-difference Γ-point phonons with their ground state (8 atoms, 294 k-points, spin-polarised): 3.6 min on 16 vCPUs (Intel Xeon).", "r²SCAN single point with Berry-phase polarisation, 25 runs (8 atoms, 8×8×8 k-mesh, spin-polarised): 6 to 43 s each on 16 vCPUs, summing to 10 min.", "HSE06 single point (8 atoms, 5×5×5 k-mesh, spin-polarised): 46 s on 16 vCPUs (Intel Xeon).", "HSE06 DFPT permittivity and Born charges with their ground state (8 atoms, 5×5×5 k-mesh, further k-points of its own for the field's response, spin-polarised): 2.4 min on 16 vCPUs (AMD EPYC).", "PBEsol+U single point, 4 runs (8 atoms, spin-polarised): from 10 s (4×4×4 k-mesh, light settings) to 15 s (120 k-points) on 4 vCPUs (Intel Xeon), summing to 49 s.", "PBEsol+U single point (8 atoms, 448 k-points, spin-polarised): 15 s on 16 vCPUs (Intel Xeon).", "PBEsol+U search for the lowest filling of the orbitals, 2 runs (8 atoms, 3×3×3 k-mesh, spin-polarised, light settings): 6 to 14 s each on 4 vCPUs (Intel Xeon).", "PBEsol+U relaxation (8 atoms, 120 k-points, spin-polarised, 8 steps): 12 s on 16 vCPUs (Intel Xeon).", "PBEsol+U single point with band energies, 3 runs (8 atoms, 448 k-points, spin-polarised): from 6 s (bands at 74 k-points) to 10 s (bands at 30 k-points) on 16 vCPUs, summing to 23 s.", "PBEsol+U DFPT Γ-point phonons, permittivity and Born charges with their ground state (8 atoms, 120 k-points, further k-points of its own for the field's response, spin-polarised): 33 s on 16 vCPUs (Intel Xeon).", "Together these used 4.9 vCPU-hours."]}}